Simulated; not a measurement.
{"series": "The size of Be on a site of Ta in metals", "what_changes": "the host", "about": "These values are gathered from the members' own records, and the series may have further members that aren't given here. A pair of members is compared in the methods that have both. The methods disagree on it if two put it in opposite orders, each by more than any stated margin, and it's otherwise too close to tell if one is within that margin. Signs are counted likewise. A percentage is null where the mean size is within the margin. Agreement between methods doesn't show that they're right.", "quantities": [{"quantity": "the relaxation volume, in Å³", "methods_and_checks": ["Plane-wave PAW DFT, from supercells' stresses, with each method on its own lattice. On about 4×4×4 k-points the main method (PBEsol, or RPBE in Fe, Co and Ni) missed 63 measured volumes of solutes and vacancies in elemental metals by just over 25% of their mean size on average, with every clear sign right, which narrowly fails a mark that was set beforehand. It was worst in iron and for both vacancies that were checked, whose contractions came out about twice the measured ones. No compound was checked. The series' departures from straight lines depend on the k-mesh, and are unsure."], "members": [{"member": "WC-type TaN", "PBEsol": -3.0, "r²SCAN": -2.8, "RPBE": -2.9}, {"member": "rock-salt TaC", "PBEsol": -3.1, "r²SCAN": -2.6, "RPBE": -2.9}], "agreement": {"margin": 0.7, "all methods": {"on_each_member's_sign": {"agree": 2, "disagree": 0}, "on_each_pair's_order": {"agree": 0, "disagree": 0, "too_close_to_tell": 1}}, "r²SCAN against PBEsol": {"on_each_member's_sign": {"agree": 2, "disagree": 0}, "on_each_pair's_order": {"agree": 0, "disagree": 0, "too_close_to_tell": 1}, "mean_difference": 0.35, "mean_absolute_difference_as_percent_of_the_mean_size": 11.5, "mean_absolute_difference_in_changes_between_members_as_percent_of_their_mean_size": null}, "RPBE against PBEsol": {"on_each_member's_sign": {"agree": 2, "disagree": 0}, "on_each_pair's_order": {"agree": 0, "disagree": 0, "too_close_to_tell": 1}, "mean_difference": 0.15, "mean_absolute_difference_as_percent_of_the_mean_size": 4.9, "mean_absolute_difference_in_changes_between_members_as_percent_of_their_mean_size": null}}}]}